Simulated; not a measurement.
{"formula": "Ca3BiI3", "space_group": "Pm-3m", "property": "effective masses", "method": {"name": "r²SCAN+rVV10 without spin–orbit coupling or phonons, as the bare bands' conductivity masses, averaged over each edge's carriers at 300 K", "program": "The DFT code and BoltzTraP2 26.3.1", "known_error": "Without spin–orbit coupling, masses in compounds of Tl, Pb, Bi, Po or At can be far off, and in our tests on two lead chalcogenides were about four times the measured ones or more."}, "notes": ["The distance to the next band is the least at one k-point, among the states within 0.1 eV of the edge.", "Spin–orbit coupling on its heavy atoms can change the masses markedly.", "Spin–orbit coupling splits a degenerate valence top, and in our tests on nine cubic crystals made the holes' density-of-states mass 1.8 times lighter.", "The remaining notes are on the crystal's structure and ground state.", "Without spin–orbit coupling, the gap in r²SCAN+rVV10 of a compound of Pb, Bi or Po can be far wider than the real one, as it is in PbTe and Bi₂Te₃.", "With spin–orbit coupling a gap in r²SCAN+rVV10 is usually too narrow, so it needn't be nearer the real one than the gap without."], "caution": "The crystal's structure or ground state is in some doubt; see the notes after the results.", "values": {"electron_mass_mₑ": 0.45, "electron_density_of_states_mass_mₑ": 1.1, "effective_density_of_conduction_states_at_300_K_per_cm3": 2.9e+19, "conduction_bottom_at": "Γ", "distance_to_the_next_conduction_band_eV": 0.0, "hole_mass_mₑ": 0.45, "hole_density_of_states_mass_mₑ": 0.84, "effective_density_of_valence_states_at_300_K_per_cm3": 1.9e+19, "valence_top_at": "Γ", "distance_to_the_next_valence_band_eV": 0.0}, "structure": {"cell": {"a": 6.365}, "sites": [["Ca", "3c", 0, 0.5, 0.5], ["Bi", "1b", 0.5, 0.5, 0.5], ["I", "3d", 0.5, 0, 0]], "relaxed_in": "r²SCAN+rVV10", "starting_structure": "a calculated one, made by putting other elements into a structure from the Materials Project or the Crystallography Open Database and relaxing it with the learned potential PET-OMat"}, "ground_state": {"method": "r²SCAN+rVV10", "program": "dft", "energy_above_hull_meV_per_atom": 10, "magnetic_order": "none"}, "notes_on_the_results": {"notes": ["Three bands meet at the conduction bottom, to within 5 meV.", "Three bands meet at the valence top, to within 5 meV.", "The remaining notes are on the crystal's structure and ground state.", "The crystal lies 10 meV per atom above another structure of this formula, one built by analogy with a form of Ca₃PI₃, in space group I4_132."]}, "run_times": {"this_property": ["r²SCAN+rVV10 single point with band energies, 4 runs (7 atoms, 32 k-points): from 12 s (bands at 19 k-points) to 24 s (bands at 71 k-points) on 4 vCPUs (Intel Xeon), summing to 83 s.", "r²SCAN+rVV10 single point with band energies, 2 runs (7 atoms, 32 k-points, bands at 320 k-points): 5 to 18 s each on 16 vCPUs.", "BoltzTraP2, band interpolation and Boltzmann transport (7 atoms, 6 bands, 199 irreducible k-points): 6 s on 4 vCPUs (AMD EPYC).", "Together these used 12 vCPU-minutes."]}}